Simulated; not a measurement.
{"formula": "ScIrCuAl", "space_group": "F-43m", "property": "plasma frequency and Fermi velocity", "method": {"name": "r²SCAN", "program": "The DFT code and BoltzTraP2 26.3.1", "known_error": "In our tests on 28 metals, its plasma frequencies missed the measured ones by 13% in the median and were mostly too high, most of all in the magnets Fe and FeSn, at 1.7 and 2.6 times the measured."}, "notes": ["BoltzTraP2 interpolated the bands from 120 irreducible k-points. The sums over the Fermi surface are at 300 K, without spin–orbit coupling. The plasma frequency is Drude's, unscreened. All electrons are taken to have one mean free path λ, which isn't calculated. Correlations that make electrons heavier are left out."], "structure": {"cell": {"a": 6.204}, "sites": [["Sc", "4a", 0, 0, 0], ["Ir", "4c", 0.25, 0.25, 0.25], ["Cu", "4d", 0.75, 0.75, 0.75], ["Al", "4b", 0.5, 0.5, 0.5]], "relaxed_in": "r²SCAN", "starting_structure": "a calculated one from the Open Quantum Materials Database"}, "values": {"plasma_frequency_eV": 5.66, "rms_fermi_velocity_1e5_m_per_s": 5.79, "resistivity_times_mean_free_path_1e-16_ohm_m2": 9.61}, "ground_state": {"method": "r²SCAN", "program": "dft", "energy_above_hull_meV_per_atom": 70, "magnetic_order": "none"}, "notes_on_the_results": {"notes": ["On their own k-mesh, these sums have 0.55 states per eV and atom at the Fermi level."]}, "run_times": {"this_property": ["r²SCAN single point with band energies, 3 runs (4 atoms, 9×9×9 k-mesh): from 7 s (bands at 56 k-points) to 19 s (bands at 320 k-points) on 4 vCPUs (Intel Xeon), summing to 36 s.", "BoltzTraP2, band interpolation and Boltzmann transport, 2 runs (4 atoms, 3 bands): 6 s (56 irreducible k-points) and 7 s (120 irreducible k-points) on 4 vCPUs (AMD EPYC).", "Together these used 3.3 vCPU-minutes."]}}